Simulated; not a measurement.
{"formula": "CdO", "space_group": "Fm-3m", "property": "an error bar on a formation energy", "method": {"name": "BEEF-vdW's ensemble, starting from the crystal as relaxed in r²SCAN", "program": "VASP 6.6.1", "settings": {"compare": "elements"}, "run_in": "BEEF-vdW", "as_run": ["Energies in BEEF-vdW, by VASP. Each spread is one standard deviation over its ensemble of functionals, with the structures and densities held.", "The crystal was relaxed again in BEEF-vdW, and its volume grew by 5.7%."], "by_quantity": ["formation energy: BEEF-vdW, with its ensemble's spread"], "in_general": "The crystal, its elements and competing phases are relaxed in BEEF-vdW, a trained functional with an ensemble of variants (Wellendorff et al., 2012). Of our 124 nonmagnetic compounds, 65% had a measured enthalpy within one spread. BEEF-vdW's formation enthalpies were 0.18 eV per atom too shallow for insulators, 0.12 for carbides, nitrides and borides, and about right for intermetallics. The spread misses errors that all variants share, as in NiO. VASP gives the energies, their parts, forces and stresses, and ASE makes the ensemble's members from the parts. Our own scripts step the structures to their minima, take differences between phases, and work out the members' spread and shares."}, "notes": ["Energies in BEEF-vdW, by VASP. Each spread is one standard deviation over its ensemble of functionals, with the structures and densities held.", "It wasn't set against any competing phase."], "values": {"formation_energy_in_BEEF-vdW_in_eV_per_atom": -1.066, "spread_of_the_formation_energy_over_BEEF-vdW's_ensemble_in_eV_per_atom": 0.216}, "structure": {"cell": {"a": 4.706}, "sites": [["Cd", "4a", 0, 0, 0], ["O", "4b", 0.5, 0.5, 0.5]], "relaxed_in": "r²SCAN", "starting_structure": "a measured one from the Crystallography Open Database"}, "notes_on_the_results": {"notes": ["The crystal was relaxed again in BEEF-vdW, and its volume grew by 5.7%.", "Formation energy: −1.066 eV per atom, with a spread of 0.216, from hcp Cd (space group P6_3/mmc) and O₂ molecules."], "on_the_method": {"uncertainty_of_the_calculation": {"formation energy": "0.22 eV per atom"}}}, "run_times": {"this_calculation": ["VASP, BEEF-vdW single point (2 atoms, 6×6×6 k-mesh, light settings): 9 s on 16 vCPUs (AMD EPYC).", "The learned potential PET-OMat, finite-difference Hessian to precondition DFT's relaxation, 2 runs (2 atoms): 7 to 8 s each on 4 vCPUs (AMD EPYC).", "VASP, BEEF-vdW relaxation, 2 runs (2 atoms): 48 s (12×12×12 k-mesh, 4 steps) and 50 s (16×16×16 k-mesh, 3 steps) on 16 vCPUs (AMD EPYC).", "VASP, BEEF-vdW single point with its error ensemble, 3 runs (2 atoms): from 24 s (16×16×16 k-mesh) to 4.4 min (1 k-point, spin-polarised) on 16 vCPUs (AMD EPYC), summing to 5.6 min.", "Together these used 2.0 vCPU-hours."]}}